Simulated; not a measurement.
{"formula": "Ca3Cu2O4Cl2", "space_group": "I4/mmm", "property": "band gap", "method": {"name": "HSE06, without phonons or spin–orbit coupling", "program": "dft", "known_error": "In our tests on nine magnetic oxides of copper, HSE06's gap was always wider than the measured one, by 1.4 eV on average."}, "notes": ["Whether the gap is direct is judged in the zone of the magnetic cell, which is twice as large as the crystal's primitive cell and folds its bands.", "Excitations within a partly filled d shell can absorb light far below this gap.", "The remaining notes are on the crystal's structure and ground state.", "r²SCAN can choose the wrong magnetic order, or give one to a crystal that really has none."], "structure": {"cell": {"a": 3.841, "c": 21.506}, "sites": [["Ca", "2a", 0, 0, 0], ["Ca", "4e", 0, 0, 0.1457], ["Cu", "4e", 0, 0, 0.4293], ["O", "8g", 0, 0.5, 0.074], ["Cl", "4e", 0, 0, 0.2997]], "relaxed_in": "r²SCAN", "starting_structure": "a calculated one from the Materials Project"}, "values": {"band_gap_eV": 2.72, "gap_type": "indirect", "least_direct_gap_eV": 3.63, "sizes_of_the_largest_moments_within_atomic_spheres_μB": {"Cu": 0.66}}, "measured": ["The measured band gap is 1.4 eV, at 77 K, by scanning tunnelling spectroscopy, on a single crystal, taken here to be of the form with space group I4/mmm (Ruan et al., arXiv:1701.04190, 2017).", "A measured gap includes the effects of vibrations and of spin–orbit coupling, which usually narrow it, and an optical one is lower again by the exciton's binding. Where the gap is indirect, a value that isn't said to be direct or indirect may be the lowest direct gap.", "Measured: band gap 1.4 eV (single crystal, 77 K, scanning tunnelling spectroscopy)."], "ground_state": {"method": "r²SCAN", "program": "dft", "energy_above_hull_meV_per_atom": 0, "band_gap_eV": 0.5, "magnetic_order": "antiferromagnetic"}, "run_times": {"this_property": ["HSE06 single point with band energies (22 atoms, 20 k-points, bands at 4 k-points, spin-polarised): 61 s on 16 vCPUs (AMD EPYC)."]}}